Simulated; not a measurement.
{"formula": "Ti3PdO", "space_group": "I4/mcm", "property": "Bader charges", "method": {"name": "r²SCAN, with Bader's analysis of the density", "program": "our DFT code", "known_error": "In our tests on over 100 crystals, our DFT code's and VASP's mean charges of an element differed by 0.01 e in the median, and by about 0.3 e at most, in perchlorates, where our DFT code's match a calculation with all the electrons."}, "notes": ["Sites are numbered by element in the order of the structure's list, and are given only where an element's atoms differ by 0.05 e or more.", "A Bader charge is not an oxidation state: in a salt it's usually smaller, and in an alloy it also counts how the atoms share the space.", "Our own script averages the atoms' charges, and gives any maximum of the density on a bond between two like atoms of a non-metal or metalloid to those atoms.", "Electrons between the atoms, as in an electride, count as an atom's unless the density has a maximum there."], "caution": "The crystal's structure or ground state is in some doubt; see the notes after the results.", "structure": {"cell": {"a": 5.67, "c": 8.5}, "sites": [["Ti", "4a", 0, 0, 0.25], ["Ti", "8h", 0.203, 0.703, 0], ["Pd", "4b", 0, 0.5, 0.25], ["O", "4c", 0, 0, 0]], "relaxed_in": "r²SCAN", "starting_structure": "a calculated one from the Materials Project"}, "values": {"mean_charges_e": {"Ti": 1.26, "Pd": -2.23, "O": -1.55}, "charges_of_unlike_sites_e": {"Ti1": 1.31, "Ti2": 1.24}, "mean_basin_volumes_Å3": {"Ti": 11.0, "Pd": 25.8, "O": 9.7}}, "ground_state": {"method": "r²SCAN", "program": "our DFT code", "energy_above_hull_meV_per_atom": 20, "magnetic_order": "ferromagnetic", "kind_of_order_is_decided_in_this_method": false}, "notes_on_the_results": {"notes": ["The remaining notes are on the crystal's structure and ground state.", "The magnetic order is undecided, since the lowest states are too close to rank with confidence. DFT often gives a metal weak moments that the real one lacks, so this one's may not be real."]}, "run_times": {"this_property": ["Our DFT code, r²SCAN single point with Bader charges (10 atoms, 576 k-points, spin-polarised): 58 s on 4 vCPUs (AMD EPYC)."]}}